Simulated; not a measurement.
{"formula": "C20H16Cl2O4S2", "space_group": "P-1", "property": "refractive index and optical absorption", "method": {"name": "r²SCAN+rVV10 by independent particles, moved to HSE06's gap, without excitons, local fields, phonons or spin–orbit coupling", "program": "dft", "known_error": "In our tests on three crystals of molecules or rare-gas atoms the refractive index was 6 to 9% too high, partly because their relaxed cells are denser than the measured ones."}, "notes": ["Local fields, which are strong in a molecule or a molecular ion, would lower the index most along its bonds, and can halve the birefringence, though they hardly changed a carbonate's.", "The onsets rest on HSE06's gap, which is too narrow in such crystals, and leave out excitons, which lower a real edge and so take back much of that error, or reverse it. In our two tests, that gap lay 0.3 and 0.4 eV above the measured edge of absorption.", "Coordinates of k are in the reciprocal axes of the conventional cell.", "The remaining notes are on the crystal's structure and ground state.", "In a crystal of molecules, the gap in r²SCAN+rVV10 was typically 35 to 45% narrower than by G₀W₀ in our tests."], "values": {"refractive_index_at_long_wavelengths": 1.83, "electronic_permittivity": 3.37, "refractive_index_at_589_nm": 1.89, "refractive_index_at_589_nm_by_polarisation": {"at 41° from c": 1.73, "at 38° from a": 1.93, "at 27° from b": 2.0}, "birefringence_at_long_wavelengths": 0.235, "birefringence_at_589_nm": 0.27, "abbe_number": 20, "onset_of_direct_absorption_at_1_per_μm_eV": 4.22, "onset_above_band_gap_eV": 0.08, "onset_of_direct_absorption_at_10_per_μm_eV": 4.22, "direct_absorption_at_589_nm_per_μm": 0, "efficiency_of_an_ideal_solar_cell_0.5_μm_thick_by_direct_absorption_percent": 0.0}, "structure": {"cell": {"a": 5.369, "b": 6.845, "c": 12.409, "alpha": 97.71, "beta": 92.68, "gamma": 92.99}, "sites": [["C", "2i", 0.0445, 0.0902, 0.41], ["C", "2i", 0.0401, 0.3014, 0.8091], ["C", "2i", 0.1095, 0.3107, 0.157], ["C", "2i", 0.1097, 0.6368, 0.8925], ["C", "2i", 0.126, 0.8267, 0.5189], ["C", "2i", 0.1672, 0.9227, 0.4279], ["C", "2i", 0.1784, 0.6467, 0.2422], ["C", "2i", 0.1861, 0.4443, 0.8768], ["C", "2i", 0.2541, 0.4543, 0.2259], ["C", "2i", 0.2549, 0.6491, 0.5451], ["H", "2i", 0.0825, 0.1586, 0.3382], ["H", "2i", 0.0989, 0.1513, 0.7958], ["H", "2i", 0.1673, 0.1607, 0.143], ["H", "2i", 0.175, 0.5935, 0.615], ["H", "2i", 0.2416, 0.5295, 0.4772], ["H", "2i", 0.3567, 0.4067, 0.9171], ["H", "2i", 0.4248, 0.4164, 0.2661], ["H", "2i", 0.4536, 0.686, 0.564], ["O", "2i", 0.4242, 0.9893, 0.2618], ["O", "2i", 0.4269, 0.262, 0.6267], ["S", "2i", 0.3689, 0.8317, 0.3256], ["Cl", "2i", 0.2937, 0.8163, 0.976]], "relaxed_in": "r²SCAN+rVV10", "starting_structure": "a measured one from the Crystallography Open Database"}, "ground_state": {"method": "r²SCAN+rVV10", "program": "dft", "energy_above_hull_meV_per_atom": 242, "magnetic_order": "none"}, "notes_on_the_results": {"notes": ["Every transition is moved up by 0.74 eV, which makes the least direct gap 4.22 eV, as in HSE06. The band gap in HSE06 is 4.14 eV, and without phonons nothing is absorbed between the two.", "The transition across r²SCAN+rVV10's least direct gap, at a point near k = (0.38, 0.11, −0.53), is weak: its Kane energy 2|p|²/m is 0.98 eV, as a mean over polarisations. The first transition at that point whose mean Kane energy is 1 eV or more lies 1.05 eV higher. But absorption is strong just above that gap, so the transition across the least direct gap doesn't describe the edge.", "Some polarisation reaches 1 per μm at 4.22 eV, and at 4.76 eV all of them do, a spread of 0.54 eV. The first polarisation lies perpendicular to the ab plane and the last at 6° from a, 86° apart.", "Up to 11 eV, the mean ε₂, smoothed by 0.1 eV, has peaks of 2.8 at 4.4 eV, 5.2 at 5.5 eV and 2.9 at 10.2 eV."]}, "run_times": {"this_property": ["HSE06 single point with band energies (44 atoms, 12 k-points, bands at 7 k-points): 23 s on 16 vCPUs (AMD EPYC).", "r²SCAN+rVV10 single point with independent-particle optics (44 atoms, 40 k-points, 20-point k-mesh for the optics, 181 bands, k·p interpolation between the k-points): 40 s on 16 vCPUs (AMD EPYC).", "r²SCAN+rVV10 single point with independent-particle optics (44 atoms, 40 k-points, 1 k-point for the optics, 63 empty bands): 28 s on 16 vCPUs (AMD EPYC).", "Together these used 24 vCPU-minutes."]}}